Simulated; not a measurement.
{"formula": "Sb2O5", "space_group": "C2/c", "property": "relaxed structure and ground state", "method": {"name": "r²SCAN+D4", "program": "dft", "in_general": "The crystal is relaxed with density functional theory in a plane-wave PAW code, using r²SCAN+D4, with spin. That is r²SCAN, a meta-GGA functional, with the D4 correction for dispersion forces. DFT starts from a learned potential's guess (PET-MAD or PET-OMat) where that lies near the starting structure, and from the starting structure too where the guess goes far. A few collinear magnetic orders are tried wherever a moment survives, and the relaxation keeps the starting symmetry unless such an order lowers it. All this is at 0 K, for perfectly ordered crystals, without zero-point energy, spin–orbit coupling or a Hubbard U. D4 adds an attraction between pairs of atoms, whose strength goes by their elements, their numbers of neighbours and their estimated charges, and a term for triples. For many elements the pairs' strength can change abruptly with the number of neighbours, which put steps of up to 40 meV per atom in the energies of their measured crystals as we scaled the cells. Such steps turned up with Be, Na, Mg, K, Ca, Cr, Mn, Fe, Co, Ni, Rb, Sr, Tc, Ru, Pd, In, Sn, Cs, Ba, Eu, Re, Os, Tl and Pb, though seldom with some of them. Smaller ones, of up to about 7 meV per atom, also turned up with some of the other elements, most often Mo and W.", "caveats": ["This is the usual monoclinic Sb₂O₅. An early report has it as cubic."]}, "structure": {"cell": {"a": 12.663, "b": 4.79, "c": 5.433, "beta": 103.82}, "sites": [["Sb", "8f", 0.1379, 0.2413, 0.2796], ["O", "4e", 0, 0.4209, 0.25], ["O", "8f", 0.1025, 0.0855, 0.9493], ["O", "8f", 0.2027, 0.4205, 0.6237]], "relaxed_in": "r²SCAN+D4", "starting_structure": "a measured one from the Crystallography Open Database", "before_relaxation": {"space_group": "C2/c", "cell": {"a": 12.646, "b": 4.782, "c": 5.425, "beta": 103.91}, "sites": [["Sb", "8f", 0.1378, 0.2409, 0.2798], ["O", "4e", 0, 0.4194, 0.25], ["O", "8f", 0.1029, 0.0853, 0.949], ["O", "8f", 0.2029, 0.4201, 0.6248]]}}, "values": {"volume_Å3_per_atom": 11.43, "density_g_per_cm3": 6.72, "formation_energy_eV_per_atom": -1.474, "band_gap_eV": 1.42, "least_direct_gap_eV": 1.47, "magnetic_order": "none"}, "measured": ["Measured at an unlisted temperature: a = 12.646 Å, b = 4.782 Å, c = 5.425 Å and β = 103.91° (Jansen, Acta Crystallographica B, 1979; COD 9011205). The relaxed volume is 0.5% larger. In the measured cell, the relaxed fractional coordinates put every atom within 0.01 Å of its measured place."], "notes_on_the_results": {"notes": ["Relaxed Sb₂O₅: space group C2/c, 14 atoms in the primitive cell, 11.43 Å³ per atom, 6.72 g/cm³", "Neighbours: Sb has 6 O at 1.90 to 2.11 Å [SbO₆ octahedron, uneven bonds, angles 77 to 96°]. O1 has 2 Sb at 1.92 Å (127° apart). O2 has 2 Sb at 1.90 and 1.92 Å (138° apart). O3 has 3 Sb (1 at 2.04, 1 at 2.08 and 1 at 2.11 Å). The shortest Sb–Sb distance is 3.25 Å.", "Formation energy: −1.474 eV per atom, from rhombohedral Sb (space group R-3m) and O₂ molecules.", "Magnetism: no moments survive from a start with parallel spins.", "Band gap (r²SCAN+D4): 1.42 eV, indirect, from a point near k = (0.23, 0, −0.14) to Γ. At their nearest, the two edges' k-points lie 0.18 Å⁻¹ apart. The least direct gap is 1.47 eV, at Γ. Here k is in the reciprocal axes of the conventional cell."]}, "run_times": {"this_calculation": ["r²SCAN+D4 single point, 2 runs (14 atoms): 8 s (60 k-points, spin-polarised) and 12 s (240 k-points) on 4 vCPUs (AMD EPYC).", "r²SCAN+D4 relaxation (14 atoms, 60 k-points, 6 steps): 7 s on 16 vCPUs (Intel Xeon).", "r²SCAN+D4 single point with band energies (14 atoms, 60 k-points, bands at 135 k-points): 9 s on 16 vCPUs (Intel Xeon).", "r²SCAN+D4 single point with band energies (14 atoms, 60 k-points, bands at 15 k-points): 6 s on 4 vCPUs (AMD EPYC).", "Together these used 6.0 vCPU-minutes."]}}